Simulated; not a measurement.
{"fragment": "NHN", "formula": "HN2", "face": "Ni(111)", "about": "Part of a network of reactions for the thermal atomic layer deposition of Ni on itself. The slab was cut from the crystal at rev-vdW-DF2's lattice (a = 3.497 Å), and is 6.1 Å thick, with its lowest 50% of atoms held. It's a magnet in rev-vdW-DF2, with up to 0.7 μB on an atom, and the learned potentials that proposed its structures take no spin. In rev-vdW-DF2's tests of this slab with Cl, CO and an adatom, a finer k-mesh than the energies' moved an energy of adsorption by up to 0.01 eV (0.8%), a wider cell (where the site was the same) by 0.007 eV (0.4%), and more held layers by 0.01 eV (0.6%), where the percentages are of those energies' mean size. r²SCAN+rVV10 makes the clean slab a stronger magnet than rev-vdW-DF2 does (0.81 μB an atom against 0.65), and can stand apart on it: counted from CH₄ and H₂, it puts a C atom 0.48 eV higher, against at most 0.13 on the pure metals without spin.", "method": "Plane-wave PAW DFT. rev-vdW-DF2 made the structures and vibrations, from starts that learned potentials proposed, and r²SCAN+rVV10, optB88-vdW and RPBE are single points on those structures. optB88-vdW is close kin to rev-vdW-DF2, so their agreement shows little, and RPBE has no dispersion, so it binds large fragments too weakly. A star marks what is adsorbed. Each fragment is alone in its cell on a clean face, where a film that grows is crowded and rough. Energies are electronic, with no zero-point energy unless they say so. The slab is Ni64, with its lowest 32 atoms held, in a cell of 0.85 nm² by 22.5 Å, with a dipole correction. Its k-mesh is 2×2 shifted for structures and 3×3 shifted for energies, which are extrapolated from a Gaussian smearing of 0.2 eV. Each energy had a search for lower electronic states. rev-vdW-DF2's also tested for a magnet, and the other methods have spin only where it found one. Free molecules and solids were relaxed in rev-vdW-DF2 too, in cells and meshes of their own, and each method has one cutoff for them and the slab. Atoms count as bonded within 1.22 times the sum of their covalent radii plus 0.1 Å, and hollows of different stacking aren't told apart. Wavenumbers are with the slab held still, so by the reduced mass the stretch of a bond to one of its atoms is too low, by up to about half where that atom is much the lighter.", "search": "The learned potential PET-MAD relaxed 40 starts, which were made by docking it at random sites. It then tried 16 changes to the lowest. Another learned potential relaxed 96 more starts. DFT relaxed 5 of the proposed structures.", "known_errors": ["Against 9 binding energies of H, O and small molecules on Ru, Rh and Ir, derived from measurements, the mean absolute error was 0.33 eV (29% of the mean size) in rev-vdW-DF2, 0.49 (43%) in r²SCAN+rVV10, 0.33 (29%) in optB88-vdW and 0.29 (25%) in RPBE. In rev-vdW-DF2, all of them were too strong. RPBE's error is mostly that of NH₃ and two alkanes, which it binds too weakly or not at all. In rev-vdW-DF2, 7 differences between them of over 0.2 eV (0.61 on average) were 25% off, and 100% had the right sign. So rev-vdW-DF2 missed our pass mark (0.2 eV and 25%, with differences under 50% off and 85% right in sign). Trends between faces are barely tested. No measured case had a halogen, a precursor or a large ligand, or was on Mo or a compound.", "A random 75 early fragments were searched again, about three times as hard and from another seed. In rev-vdW-DF2 that found a state over 0.1 eV lower (3% of a mean formation energy) in 6 of them, by at most 0.8 eV. The larger ones among them had had about 50 to 65 starts on PET-MAD, where later ones have 112."], "first_starts_that_became_something_else_on_PET-MAD": {"N2* + H*": 3}, "formation_energy_eV": {"reaction": "2 NH3(g) → NHN* + 2.5 H2(g)", "rev-vdW-DF2": 1.71, "r²SCAN+rVV10": 2.06, "optB88-vdW": 1.66, "RPBE": 2.41, "range": "0.75 eV, 38% of their mean size (0.40 eV without RPBE)", "signs": "agree"}, "in_rev-vdW-DF2": {"bonded": "N to 3 Ni", "bonds_to_the_slab_Å": {"N1–Ni(s)": [1.85, 1.86, 1.92]}, "own_bonds_Å": {"N1–N2": 1.25, "N2–H3": 1.04}, "bader_charge_e": -0.47, "bader_charges_e": {"N1": -0.49, "N2": -0.36, "H3": 0.38}, "work_function_eV": {"clean": 5.33, "with_it": 5.08}, "d_band_centre_of_the_bonded_atoms_when_clean_eV": -1.46, "moment_of_the_cell_μB": {"clean": 41.45, "with_it": 39.93}, "largest_move_of_a_slab_atom_Å": 0.1, "wavenumbers_cm-1": "127 138 157 318 364 433 1129 1450 3198", "poses_and_their_eV_above_it_on_the_structures_mesh": [["N to 3 Ni", 0.0], ["N to 2 Ni (×2)", 0.06], ["N to 3 Ni; N to 1 Ni", 0.06], ["N to 3 Ni; N to 2 Ni", 0.06], ["N to 3 Ni; N to 1 Ni", 0.13]], "structure_Å": "N1 0.00 0.00 1.29; N2 0.12 -0.02 2.53; H3 -0.41 0.75 3.00; Ni(s) 1.31 0.74 0.10; Ni(s) 0.07 -1.42 0.10; Ni(s) -1.19 0.75 0.09"}, "run_times": ["a search for a fragment's poses with the learned potential PET-MAD (67 atoms): 125 s on 16 vCPUs (AMD EPYC).", "relaxations with a learned potential, and not DFT (67 atoms): 11 s on one shared H100.", "rev-vdW-DF2 relaxation of a slab, 6 runs (64 to 67 atoms): 78 to 444 s each on 16 vCPUs (AMD EPYC, Intel Xeon).", "rev-vdW-DF2 single point on a slab, with a search for lower electronic states, 4 runs (64 to 67 atoms): 145 to 168 s each on 16 vCPUs (AMD EPYC, Intel Xeon).", "r²SCAN+rVV10 single point on a slab, with a search for lower electronic states, 2 runs (64 to 67 atoms): 550 to 572 s each on 16 vCPUs (AMD EPYC, Intel Xeon).", "optB88-vdW single point on a slab, with a search for lower electronic states, 2 runs (64 to 67 atoms): 158 to 246 s each on 16 vCPUs (AMD EPYC).", "RPBE single point on a slab, with a search for lower electronic states, 2 runs (64 to 67 atoms): 170 to 316 s each on 16 vCPUs (Intel Xeon).", "rev-vdW-DF2 force constants of an adsorbate by finite differences in the DFT code (67 atoms): 289 s on 16 vCPUs (AMD EPYC)."]}